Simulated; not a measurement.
{"formula": "Ta2O5", "space_group": "Pmma", "property": "surface energy and band edges", "of": {"face": "(2 1 1)", "terminations": ["half a plane of O, with 2 O at 0.15 Å and O at 0.30 Å beneath it as cut", "half a plane of O, with 2 O at 0.15 Å and O at 0.30 Å beneath it as cut"]}, "method": {"name": "r²SCAN on a slab", "program": "dft"}, "notes": ["The cut leaves half of one plane on each side, and a face that ends in a whole plane can have very different values.", "The cut breaks 14.0 Ta–O (1.92 to 2.50 Å) bonds per nm², for the two new faces together.", "The slab's two sides end in the same planes, but their atoms may lie differently, so its energy and stress are their means, and any pair of numbers has one for each.", "The slab is bare and stoichiometric. A learned potential (PET-OMat) chose its cut and starting positions, from which r²SCAN relaxed it, with its middle held.", "The values leave out spin–orbit coupling.", "The remaining notes are on the crystal's structure and ground state.", "The gap in r²SCAN is typically 20 to 30% too narrow, by our tests."], "caution": "Some of these results are doubtful; see the notes after them.", "values": {"mean_surface_energy_J_per_m2": null, "ionisation_energy_eV": null, "electron_affinity_eV": null}, "structure": {"cell": {"a": 7.337, "b": 3.841, "c": 6.178}, "sites": [["Ta", "2a", 0, 0, 0], ["Ta", "2e", 0.25, 0, 0.4677], ["O", "2b", 0, 0.5, 0], ["O", "2e", 0.25, 0, 0.1238], ["O", "2f", 0.25, 0.5, 0.4335], ["O", "4i", 0.0644, 0, 0.6871]], "relaxed_in": "r²SCAN", "starting_structure": "a calculated one from the Materials Project", "slab": {"atoms": 112, "thickness_A": 19.5, "surface_cell": {"a": 7.27, "b": 10.33, "gamma": 108.1}}}, "ground_state": {"method": "r²SCAN", "program": "dft", "energy_above_hull_meV_per_atom": 43, "magnetic_order": "none"}, "notes_on_the_results": {"notes": ["More than 3.5 Å below the face, neighbouring atoms move 0.5 Å against each other as the slab relaxes, so it may no longer be a piece of this crystal. So its figures are unreliable, and none is given as a value.", "The remaining notes are on the crystal's structure and ground state.", "The crystal lies 43 meV per atom above another structure of this formula, one built by analogy with a form of Nb₂O₅, in space group C2/c.", "Another structure of this formula, one from the Materials Project in space group C2/m, lies 29 meV per atom below the crystal."], "on_the_method": {"known_error": "None applies, since it gives no value."}}, "run_times": {"this_property": ["The learned potential PET-OMat, first guess at the structure, which DFT may not use (14 atoms): 14 s on 4 vCPUs (Intel Xeon).", "The learned potential PET-OMat, screening and relaxations of candidate slabs, 4 runs (at most 128 atoms): from 84 s (1 face) to 10 min (14 faces) on 16 vCPUs, summing to 16 min.", "r²SCAN single point, 19 runs: from 19 s (84 atoms, 4 k-points, cell with vacuum) to 7.5 min (112 atoms, 48 k-points, cell with vacuum) on 16 vCPUs (AMD EPYC), summing to 29 min.", "r²SCAN single point, 4 runs: from 10 s (14 atoms, 60 k-points) to 21 s (28 atoms, 54 k-points) on 4 vCPUs (AMD EPYC), summing to 53 s.", "r²SCAN relaxation in a fixed cell, 8 runs (cell with vacuum): from 42 s (84 atoms, 5 k-points, 8 steps) to 3.2 min (112 atoms, 6 k-points, 16 steps) on 16 vCPUs (AMD EPYC), summing to 14 min.", "r²SCAN single point with band energies, 4 runs (6 k-points, cell with vacuum): from 89 s (126 atoms, bands at 15 k-points) to 3.0 min (168 atoms, bands at 15 k-points) on 16 vCPUs (AMD EPYC), summing to 8.4 min.", "r²SCAN single point with band energies, 2 runs (14 atoms, bands at 1 k-point): 7 s (54 k-points) and 8 s (72 k-points) on 4 vCPUs (AMD EPYC).", "HSE06 single point with band energies (14 atoms, 72 k-points, bands at 1 k-point): 17 s on 16 vCPUs (AMD EPYC).", "HSE06 single point, 3 runs (4 k-points, cell with vacuum): from 88 s (70 atoms) to 6.5 min (112 atoms) on 16 vCPUs (AMD EPYC), summing to 12 min.", "Together these used 21 vCPU-hours.", "These runs were for 5 cuts of its faces together."]}}